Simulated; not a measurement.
{"formula": "NaLa4Se5", "space_group": "I4/m", "property": "plasma frequency and Fermi velocity", "method": {"name": "r²SCAN+rVV10", "program": "The DFT code and BoltzTraP2 26.3.1", "known_error": "In our tests on 28 metals, its plasma frequencies missed the measured ones by 13% in the median and were mostly too high, most of all in the magnets Fe and FeSn, at 1.7 and 2.6 times the measured."}, "notes": ["BoltzTraP2 interpolated the bands from 282 irreducible k-points. The sums over the Fermi surface are at 300 K, without spin–orbit coupling. The plasma frequency is Drude's, unscreened. All electrons are taken to have one mean free path λ, which isn't calculated. Correlations that make electrons heavier are left out."], "values": {"plasma_frequency_eV": 3.74, "rms_fermi_velocity_1e5_m_per_s": 6.21, "resistivity_times_mean_free_path_1e-16_ohm_m2": 22.5, "lowest_plasma_frequency_eV": 3.26, "highest_plasma_frequency_eV": 4.54, "resistivity_times_mean_free_path_along_best_axis_1e-16_ohm_m2": 15.4, "resistivity_times_mean_free_path_along_worst_axis_1e-16_ohm_m2": 29.2}, "structure": {"cell": {"a": 9.588, "c": 6.053}, "sites": [["Na", "2a", 0, 0, 0], ["La", "8h", 0.2001, 0.3988, 0], ["Se", "2b", 0, 0, 0.5], ["Se", "8h", 0.0977, 0.7038, 0]], "relaxed_in": "r²SCAN+rVV10", "starting_structure": "a calculated one from the Alexandria database"}, "ground_state": {"method": "r²SCAN+rVV10", "program": "dft", "energy_above_hull_meV_per_atom": 12, "magnetic_order": "none"}, "notes_on_the_results": {"notes": ["The plasma frequency is 3.26 eV in the ab plane and 4.54 along c, with a root mean square of 3.74. On their own k-mesh, these sums have 0.39 states per eV and atom at the Fermi level.", "The resistivity times λ is 29.2 × 10⁻¹⁶ Ω m² in the ab plane and 15.4 along c, with a harmonic mean of 22.5."]}, "run_times": {"this_property": ["r²SCAN+rVV10 single point with band energies, 5 runs (10 atoms, 160 k-points): from 14 s (bands at 42 k-points) to 50 s (bands at 320 k-points) on 16 vCPUs (Intel Xeon), summing to 2.3 min.", "BoltzTraP2, band interpolation and Boltzmann transport, 3 runs (10 atoms, 5 bands): from 3 s (112 irreducible k-points) to 7 s (282 irreducible k-points) on 4 vCPUs (AMD EPYC), summing to 14 s.", "Together these used 38 vCPU-minutes."]}}